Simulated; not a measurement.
{"formula": "MgMn3Pd4", "space_group": "Fmmm", "property": "magnetic moments under pressure", "method": {"name": "r²SCAN, from cells of slightly less and more volume with the shape and atoms relaxed, at 0 K", "program": "dft", "known_error": "In our tests of r²SCAN on three strongly magnetic metals, the net moment's fall with pressure was within 12% of the measured one in two of them, but three times too small in YFe₂, and in 29 crystals whose d ln m/d ln V was 1 or more, another meta-GGA found no magnetic order in half, and typically differed by a factor of two in the rest."}, "notes": ["r²SCAN can give V, Cr or Mn moments that are too large, or that the real metal lacks, and may then make it far too soft. In one test, on ten metals in which a third or more of the atoms were of those elements and had at least 1 μB, three bulk moduli were 24 to 43% below the measured ones, and the rest within 18%.", "The remaining notes are on the crystal's structure and ground state.", "r²SCAN can give a metal moments that are too large, or that the real one lacks, and can choose the wrong order.", "r²SCAN's large moments on Mn made several metals' volumes over 5% too large in our tests."], "values": {"log_moment_slope_with_log_volume": 0.36, "hydrostatic_bulk_modulus_GPa": 130}, "structure": {"cell": {"a": 5.828, "b": 7.078, "c": 11.622}, "sites": [["Mg", "4a", 0, 0, 0], ["Mn", "4b", 0, 0, 0.5], ["Mn", "8i", 0, 0, 0.2534], ["Pd", "16j", 0.25, 0.25, 0.1263]], "relaxed_in": "r²SCAN", "starting_structure": "a calculated one from the Alexandria database"}, "ground_state": {"method": "r²SCAN", "program": "dft", "energy_above_hull_meV_per_atom": 21, "magnetic_order": "antiferromagnetic"}, "notes_on_the_results": {"notes": ["With 2% less and more volume (steps of 0.02 in ln V), and the shape and atoms relaxed, in the same magnetic order, the pressure changes by +2.73 and −2.47 GPa, which is a bulk modulus of 130 GPa. Each 1% of volume changes a by 0.38%, b by 0.24% and c by 0.38%.", "The integral of the spin density's size, which is 1.69 μB per atom, changes by −0.73% when squeezed and by +0.70% when stretched, so d ln m/d ln V is 0.36.", "The remaining notes are on the crystal's structure and ground state.", "The crystal's relaxation began in space group I4/mmm with 8 atoms in the primitive cell, and didn't keep that symmetry."]}, "run_times": {"this_property": ["r²SCAN relaxation in a fixed cell, 8 runs (16 atoms, 360 k-points, spin-polarised): from 27 s to 1.9 min (both of those: 3 steps) on 16 vCPUs, summing to 7.9 min."]}}